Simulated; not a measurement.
{"formula": "Rb3Pr2PmS6", "space_group": "C2/m", "property": "orbital make-up of the electronic states", "method": {"name": "r²SCAN+rVV10, with Löwdin's projections of the states", "program": "our DFT code", "known_error": "In our tests on 61 crystals, our DFT code and VASP agreed within 0.05 eV on a centre and 1 point on a share nine times in ten, but another choice of orbitals often changes a share by 10 to 60% of itself, and typically moves a centre by 0.1 eV, or by 0.3 for an early metal's d and 0.7 for a metal's p."}, "notes": ["Our DFT code projects the states on free atoms' orbitals, made orthogonal by Löwdin's method, and our own script averages over energy, so counts and shares are approximate.", "A shell's centre is the mean energy of the middle 80% of its filled states, over all its element's atoms, and its marks are the means around their 10% and 90% points. Its count includes its share of the bonds, so a formally empty shell has one too.", "Energies are from the valence-band top, and states are counted down to −17 eV. A shell may have gaps between its marks, so its centre is a mean and needn't be a level. Weight in a distant band can pull a mark far out, and the centre too.", "The shares of the highest filled and the lowest empty state are means over any states that are degenerate with them. Those within 0.3 eV can differ, since a flatter band nearby can outweigh that state.", "The rest of the states lies in shells that aren't named, such as most elements' outer s, or in no orbital, as between the atoms. Most metals' empty p shells aren't projected on, so their neighbours' counts and shares take in part of that weight.", "The d shells of Pr and Pm are wide enough to take in part of the neighbours' states, so their weight in the filled states can be too high.", "These states are calculated without spin–orbit coupling, which would split Rb 4p.", "The remaining notes are on the crystal's structure and ground state.", "Pr and Pm are calculated as trivalent, with their 4f electrons held in the core, so those moments and levels are left out. Their PAW files are pslibrary's, regenerated with an added f projector that was set by agreement with VASP.", "The gap in r²SCAN+rVV10 is usually too narrow, but the 4f levels that are left out, above all Pr's and Tb's, can really lie inside a wide gap, and make the real one narrower still."], "structure": {"cell": {"a": 7.286, "b": 12.621, "c": 8.01, "beta": 107.65}, "sites": [["Rb", "2a", 0, 0, 0], ["Rb", "4g", 0, 0.3328, 0], ["Pr", "4h", 0, 0.1667, 0.5], ["Pm", "2d", 0, 0.5, 0.5], ["S", "4i", 0.2373, 0, 0.7006], ["S", "8j", 0.2316, 0.3352, 0.7007]], "relaxed_in": "r²SCAN+rVV10", "starting_structure": "a calculated one from the Alexandria database"}, "values": {"filled_shells": {"Rb 4p": {"electrons_per_atom": 6.0, "centre_eV": -9.91, "lower_mark_eV": -10.5, "upper_mark_eV": -9.7}, "Pr 5d": {"electrons_per_atom": 1.8, "centre_eV": null, "lower_mark_eV": null, "upper_mark_eV": -0.9}, "Pm 5d": {"electrons_per_atom": 1.8, "centre_eV": null, "lower_mark_eV": null, "upper_mark_eV": -1.0}, "S 3p": {"electrons_per_atom": 4.9, "centre_eV": -1.19, "lower_mark_eV": -2.1, "upper_mark_eV": -0.4}}, "shares_within_0.3_eV_of_the_valence_band_top_percent": {"S 3p": 95, "Pr 5d": 1, "Pm 5d": 1, "the rest": 3}, "shares_within_0.3_eV_of_the_conduction_band_bottom_percent": {"Pr 5d": 51, "Pm 5d": 22, "S 3p": 9, "the rest": 18}, "shares_of_the_highest_filled_state_percent": {"S 3p": 98, "the rest": 2}, "shares_of_the_lowest_empty_state_percent": {"Pr 5d": 51, "Pm 5d": 23, "S 3p": 7, "the rest": 19}}, "ground_state": {"method": "r²SCAN+rVV10", "program": "our DFT code", "energy_above_hull_meV_per_atom": 1, "magnetic_order_without_4f_moments": "none"}, "notes_on_the_results": {"notes": ["Part of Pr 5d lies far down, among the s bands, which pull its lower mark down to −10.4 eV, and can pull its centre too, which comes out at −2.39 eV, so neither is given as a value.", "Part of Pm 5d lies far down, among the s bands, which pull its lower mark down to −10.5 eV, and can pull its centre too, which comes out at −2.40 eV, so neither is given as a value.", "The highest energy at which Rb 4p holds most of the states is −9.41 eV, and the next band begins 6.75 eV above that."]}, "run_times": {"this_property": ["Our DFT code, r²SCAN+rVV10 single point with density of states (12 atoms, 4×4×4 k-mesh, 648-point k-mesh for the density of states): 38 s on 16 vCPUs (Intel Xeon)."]}}